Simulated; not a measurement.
{"formula": "Ba2ZnF6", "space_group": "Cmce", "property": "surface energy and band edges", "of": {"face": "(3 1 1)", "termination": "half a plane of F, with 2 F at 0.46 Å and 2 F at 0.82 Å beneath it as cut"}, "method": {"name": "r²SCAN on a slab, with HSE06 for the band edges that are marked so", "program": "dft", "known_error": "In our tests on ten faces, ionisation energies were on average 0.4 eV off in HSE06 and 0.8 in r²SCAN, and up to 1.1 and 1.7 too low (MgO), and seven faces' affinities 0.3 and 0.4 eV off on average, and up to 0.9 and 1.2; the surface energy is untested."}, "notes": ["The band edges are the crystal's own, and leave out the face's states in the gap.", "The cut leaves half of one plane on each side, and a face that ends in a whole plane can have very different values.", "The cut breaks 19.2 Ba–F (2.60 to 2.94 Å) and 2.4 Zn–F (2.09 Å) bonds per nm², for the two new faces together.", "The slab is bare and stoichiometric. A learned potential (PET-OMat) chose its cut and starting positions, from which r²SCAN relaxed it, with its middle held. A reconstruction may have been missed.", "The remaining notes are on the crystal's structure and ground state.", "The gap of a halide in r²SCAN is typically 25 to 35% too narrow, by our tests."], "caution": "Some of these results are doubtful; see the notes after them.", "structure": {"cell": {"a": 16.207, "b": 5.787, "c": 5.787}, "sites": [["Ba", "8d", 0.3491, 0, 0], ["Zn", "4a", 0, 0, 0], ["F", "8d", 0.1192, 0, 0], ["F", "8e", 0.25, 0.2483, 0.25], ["F", "8f", 0, 0.1968, 0.6968]], "relaxed_in": "r²SCAN", "starting_structure": "a guess, made by putting other elements into another crystal's structure, and relaxing or resizing it with learned potentials", "slab": {"atoms": 108, "thickness_A": 19.6, "surface_cell": {"a": 8.18, "b": 10.37, "gamma": 78.6}}}, "values": {"surface_energy_J_per_m2": 0.45, "ionisation_energy_eV": 7.36, "electron_affinity_eV": 1.59, "ionisation_energy_hse06_eV": 8.67, "electron_affinity_hse06_eV": 1.25, "gap_at_face_eV": 5.66, "empty_surface_states_below_conduction_bottom_eV": 0.11, "tensile_surface_stress_averaged_over_directions_N_per_m": 0.4, "outer_atoms_move_out_from_slab_middle_A": {"F": -0.37}}, "ground_state": {"method": "r²SCAN", "program": "dft", "energy_above_hull_meV_per_atom": 0, "magnetic_order": "none"}, "notes_on_the_results": {"notes": ["Relaxing moves F atoms by up to 1.9 Å, so the values are of a face that has rearranged, and may no longer end as it was cut."]}, "run_times": {"this_property": ["The learned potential PET-OMat, first guess at the structure, which DFT may not use (18 atoms): 7 s on 4 vCPUs (AMD EPYC).", "The learned potential PET-OMat, screening and relaxations of candidate slabs, 3 runs (at most 128 atoms): from 64 s (1 face) to 9.7 min (14 faces) on 16 vCPUs (AMD EPYC), summing to 12 min.", "r²SCAN relaxation in a fixed cell, 6 runs (cell with vacuum): from 21 s (36 atoms, 6 k-points, 7 steps) to 71 s (108 atoms, 4 k-points, 7 steps) on 16 vCPUs (AMD EPYC), summing to 3.6 min.", "r²SCAN single point, 7 runs (cell with vacuum): from 20 s (72 atoms, 4 k-points) to 45 s (108 atoms, 6 k-points) on 16 vCPUs (AMD EPYC), summing to 3.2 min.", "r²SCAN single point, 5 runs: from 13 s (18 atoms, 60 k-points) to 36 s (36 atoms, 6 k-points, cell with vacuum) on 4 vCPUs (AMD EPYC), summing to 1.8 min.", "r²SCAN single point with band energies, 3 runs (cell with vacuum): from 61 s (54 atoms, 12 k-points, bands at 22 k-points) to 2.3 min (108 atoms, 6 k-points, bands at 17 k-points) on 16 vCPUs (AMD EPYC), summing to 4.3 min.", "r²SCAN single point with band energies, 2 runs (18 atoms, bands at 1 k-point): 9 s (24 k-points) and 9 s (36 k-points) on 4 vCPUs (AMD EPYC).", "HSE06 single point, 4 runs: from 12 s (18 atoms, 24 k-points) to 1.8 min (72 atoms, 4 k-points, cell with vacuum) on 16 vCPUs (AMD EPYC), summing to 3.8 min.", "Together these used 7.3 vCPU-hours.", "These runs were for 3 cuts of its faces together."]}}